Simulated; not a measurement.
{"reaction": "[Ru(H₂O)₆]²⁺ + NO₃⁻ ⇌ [Ru(NO₃)(H₂O)₅]⁺ + H₂O", "what": "Binding of NO₃⁻, to give Ru(II) with 1 × nitrate, at a net charge of +1", "ligand": {"name": "nitrate", "as_a_neutral_molecule": "HNO₃", "SMILES_without_its_movable_protons,_and_with_its_donors_numbered": "[O-:1][N+]([O-:2])=[O:3]"}, "about": "An equilibrium in water at 25 °C and infinite dilution, of the sort that decides what wet etches, cleans and polishes dissolve and keep in solution. A complex here has one central atom, and is given in its lowest form found, with whatever number of bound waters that has. Ions and ligands are crossed to fill series, so many of these species would really precipitate, polymerise or react further, or form too slowly to be seen, and none of that is considered.", "series": ["Binding of NO₃⁻, to give M(II) with 1 × nitrate, at a net charge of +1", "Binding of L, with a charge of −1, to give Ru(II) with 1 × L, at a net charge of +1", "Binding of NO₃⁻, to give Ru(II) with n × nitrate, at a net charge of +2 − n"], "method": {"solvent": "There are two models of the water, both inside a continuum. The fuller one gives each solute 12 explicit outer waters, beyond any that are bound to its centre. The other has no outer waters. The continuum has no hydrogen bonds, and hydrates small or highly charged ions too weakly, so without outer waters a reaction that neutralises charge is often too favourable by many powers of ten.", "structures": "The learned potential OrbMol-v2, with a cheap continuum and corrections from DFT, searched the number of bound waters, the donors, the protons' places, the shape and the conformation. The lowest forms were then relaxed in B3LYP-D4 by PySCF, in C-PCM water with SMD's radii, with def2-SVP on H to F, def2-TZVP on heavier atoms (less the main groups' f functions), and diffuse functions on N, chalcogens and halogens. They were ranked by their free energy in ωB97M-V, the main method, less 8 kJ/mol for each bound water, which is our estimate of its gain from outer waters. The lowest was given outer waters, as were any close second and any likely form with one or two more bound waters, which may last only among outer ones. The lowest of those was then taken, by that method and the potential's vibrations, or by DFT's own where those were in doubt. It's used in every method. The model with no outer waters uses the form from which that cluster was begun, which needn't be its own lowest. Except under its clusters, a species is described below as it is with no outer waters.", "outer_waters": "The learned potential searched about 250 arrangements of the outer waters on that form, and B3LYP-D4 relaxed the whole of the likeliest cluster in which the solute keeps its protons and ligands. Its vibrations are from one-sided differences of DFT's forces, less the potential's estimate of their anharmonic error. A solute X has the chemical potential of X(H₂O)₁₂, less that of (H₂O)₁₂ at a twelfth of the liquid's concentration. One minimum so stands for the liquid's many arrangements. Bound waters may come off as it relaxes, which leaves more than 12 outer ones, and those further ones are subtracted at water's own chemical potential. The solute's conformation isn't searched again among the waters, so it may keep an inner hydrogen bond that they would really open. A free ligand, or an ion with only water's ligands, usually has the mean of two or three independent searches. Any CCSD(T) value with outer waters is ωB97M-V's, plus what CCSD(T) changes in the reaction without them, in which each proton is for this counted as H₃O⁺ less H₂O. There is none if a species has another form among the waters.", "free_energies": "All methods share the terms for nuclear motion: a rigid rotor with B3LYP-D4's unscaled harmonic vibrations, from differences of its forces, with Grimme's free-rotor entropy for modes under about 100 cm⁻¹. Small imaginary wavenumbers, which waters' nearly free turns often give, count as real. The terms include the spin's multiplicity and the symmetry number, which for a complex and its clusters is that of its donors on the nearest ideal polyhedron, halved if it's chiral and its ligand isn't. A linear complex has the whole molecule's, if that is larger. Other forms, conformers and orbital degeneracy aren't counted. Solutes are at 1 mol/L, and water is the pure liquid.", "energies": "Final energies are single points by PySCF, in the def2-TZVPD basis with density fitting, in SMD's continuum of water at 25 °C, with SMD18's radii for Br and I and at least 2 Å for each metal. Elements past Kr have def2's scalar-relativistic core potentials, and there is no other relativity, no spin–orbit coupling and no counterpoise correction. The second continuum is C-PCM, with 1.2 times the van der Waals radii (1.32 Å for H, and at least 2.4 Å for metals) and no surface tensions. The values in a vacuum are on the same structures. There most ions with two or more negative charges don't bind their last electrons, which only the basis holds in. CCSD(T) is a composite estimate of its basis limit in a vacuum, with ωB97M-V's solvation energy added: Hartree–Fock in quadruple zeta, MP2's correlation extrapolated from triple and quadruple zeta (both by PySCF), and Psi4's DLPNO-CCSD(T) less its local MP2 in triple zeta, with its normal cut-offs, but for a tight one on pairs and looser ones on triples. The bases are jun-cc-pV(n+d)Z for H, B to F and Al to Cl, cc-pwCVnZ for the d block, and aug-cc-pwCVnZ less its highest diffuse shell for the heavier p block, with core potentials from Cu on. The d block's outer cores and the heavier p block's d shells are correlated, and other cores are frozen. On 14 small reactions of ours, the local approximation was 0.014 eV (0.6% of their mean size) from canonical CCSD(T) on average, and at most 0.04 eV (3%), and bound every complex a little too weakly.", "water": "With outer waters, a water molecule's chemical potential is the step from (H₂O)₁₂ to (H₂O)₁₃, by the means of about 16 searches of each. Without them, it's that of one molecule in the continuum, at 55.34 mol/L.", "properties": "Charges, spins and Wiberg's bond orders are of ωB97M-V's orbitals in SMD, in intrinsic atomic orbitals that are built on the free atoms' Hartree–Fock orbitals. The frontier levels are that calculation's too, where the lowest empty one is often a diffuse state, and the dipole is about the centre of mass.", "tests": "Of 464 species that were searched again with twice the starts, 13 came out over 14 kJ/mol lower with outer waters, which is 2.5 powers of ten in a constant, and 13 as much higher. The largest fall was 25 kJ/mol. Of 925 searches of outer waters on ions that had several, 1 ended over 25 kJ/mol above their middle one, or the lower of two. Such a stray is left out, but wouldn't be noticed in a complex with a ligand, which nearly always has only one. In 189 reactions with no outer waters, ωB97M-V/def2-QZVPPD was 2.9 kJ/mol from the main method on average (4.2% of their free energies' mean size). In 189 reactions with no outer waters, ωB97M-V by Psi4 was 0.9 kJ/mol from the main method on average (1.3% of their free energies' mean size).", "runs": "The runs below include those on rival forms, whose warnings needn't apply to the forms that are used."}, "doubts": ["Some of these results are doubtful; see the notes after them."], "results": [{"model": "with 12 outer waters", "equation": "[Ru(H₂O)₆]²⁺ + NO₃⁻ ⇌ [Ru(NO₃)(H₂O)₅]⁺ + H₂O", "known_error": "Against 553 binding constants that were measured, or follow from measured constants, ωB97M-V's values with 12 outer waters were 2.5 powers of ten off on average (50% of their mean size), with a mean error of +1.8. The other methods' average misses were: PBE0-D3(BJ) 3.3, r²SCAN-D4 2.9, CCSD(T) 2.5 (on 131). Between like-charged cases that differ only in the ion or the ligand, the 2741 changes were off by 67% of their measured mean size, and 92% of the 1754 of a power of ten or more had the right sign. Within one oxidation state, the 2708 changes were off by 67% of their measured mean size, and 92% of the 1736 of a power of ten or more had the right sign. The check of ωB97M-V, whose marks were 2 powers of ten, 50% and 85%, was missed. For the 270 with a ligand that we class, like this one, as binding by one donor, the mean error was +0.3, with a standard deviation of 1.9. For the 137 with this case's charges, the mean error was +1.3, with a standard deviation of 2.0. For the 27 with this ligand, the mean error was +0.6, with a standard deviation of 1.5. Too few have this ion to give an error for those.", "scatter": "Independent searches of one solute's outer waters scatter by about 6 kJ/mol, which here is a standard deviation of about 1.3 in the value.", "log₁₀ K of binding": {"ωB97M-V": 2.9, "PBE0-D3(BJ)": 4.9, "r²SCAN-D4": 6.4, "CCSD(T)": 4.1}, "agreement": "The 4 methods agree in sign, and span 3.5, or 121% of ωB97M-V's value. They share the structures and the model of the water, whose errors aren't in that spread."}, {"model": "with no outer waters", "equation": "[Ru(H₂O)₆]²⁺ + NO₃⁻ ⇌ [Ru(NO₃)(H₂O)₅]⁺ + H₂O", "known_error": "Against 553 binding constants that were measured, or follow from measured constants, ωB97M-V's values with no outer waters were 9.3 powers of ten off on average (185% of their mean size), with a mean error of +9.3. The other methods' average misses were: PBE0-D3(BJ) 10.0, r²SCAN-D4 10.1, LC-ωPBE-D3(BJ) 10.4, CCSD(T) 9.1 (on 188). Between like-charged cases that differ only in the ion or the ligand, the 2741 changes were off by 121% of their measured mean size, and 93% of the 1754 of a power of ten or more had the right sign. Within one oxidation state, the 2708 changes were off by 120% of their measured mean size, and 93% of the 1736 of a power of ten or more had the right sign. The check of ωB97M-V, whose marks were 2 powers of ten, 50% and 85%, was missed. For the 270 with a ligand that we class, like this one, as binding by one donor, the mean error was +6.9, with a standard deviation of 5.1. For the 137 with this case's charges, the mean error was +7.7, with a standard deviation of 4.2. For the 27 with this ligand, the mean error was +2.0, with a standard deviation of 1.7. Too few have this ion to give an error for those.", "log₁₀ K of binding": {"ωB97M-V": 4.3, "PBE0-D3(BJ)": 4.9, "r²SCAN-D4": 7.2, "LC-ωPBE-D3(BJ)": 3.7, "CCSD(T)": 5.5}, "agreement": "The 5 methods agree in sign, and span 3.5, or 81% of ωB97M-V's value. They share the structures and the model of the water, whose errors aren't in that spread.", "in_another_continuum": {"ωB97M-V in C-PCM": 5.9}}], "free_energy's_parts_kJ_per_mol": {"ωB97M-V energy in a vacuum": -787.7, "ωB97M-V SMD solvation": 753.2, "B3LYP-D4 nuclear motion, with spin and symmetry": 10.0, "total with no outer waters": -24.5, "ωB97M-V change to the model with outer waters": 7.9, "total with 12 outer waters": -16.6}, "species": [{"species": "[Ru(H₂O)₆]²⁺", "spin": "singlet", "spins_tried": ["singlet"], "coordination_number": 6, "shape": "octahedral", "bonds_to_the_centre": [{"donor": "H₂O", "B3LYP-D4_lengths_Å": [2.135, 2.136, 2.136, 2.136, 2.136, 2.136], "ωB97M-V_bond_orders": [0.29, 0.29, 0.29, 0.29, 0.29, 0.29]}], "ωB97M-V_charges_e": {"Ru": 0.95, "H₂O, on average": 0.18}, "most_positive_proton": {"on": "O", "ωB97M-V_charge_e": 0.436, "B3LYP-D4_bond_length_Å": 0.972}, "ωB97M-V_levels_eV": {"highest filled": -8.436, "lowest empty": 0.302}, "ωB97M-V_dipole_D": 0.05, "ωB97M-V_SMD_solvation_energy_kJ_per_mol": -910.0, "CCSD_T1_diagnostic": 0.0131, "B3LYP-D4_zero_point_energy_kJ_per_mol": 397.6, "B3LYP-D4_symmetric_stretch_of_the_bonds_to_the_centre_cm⁻¹": 395, "symmetry_number": 24, "searched": {"relaxations by the learned potential": 264, "constitutions ranked by DFT": 4, "forms that DFT began to relax": 5}, "its_clusters_with_outer_waters": [{"hydrogen_bonds_given_to_the_outer_waters": 12, "hydrogen_bonds_taken_from_them": 4, "ωB97M-V_charge_on_them_e": 0.64, "B3LYP-D4_bonds_to_the_centre_Å": {"H₂O": [2.15, 2.151, 2.154, 2.156, 2.156, 2.159]}, "ωB97M-V_chemical_potential_less_that_with_no_outer_waters_kJ_per_mol": -32.8}, {"hydrogen_bonds_given_to_the_outer_waters": 12, "hydrogen_bonds_taken_from_them": 5, "ωB97M-V_charge_on_them_e": 0.59, "B3LYP-D4_bonds_to_the_centre_Å": {"H₂O": [2.145, 2.152, 2.152, 2.159, 2.161, 2.165]}, "ωB97M-V_chemical_potential_less_that_with_no_outer_waters_kJ_per_mol": -34.3}, {"hydrogen_bonds_given_to_the_outer_waters": 12, "hydrogen_bonds_taken_from_them": 5, "ωB97M-V_charge_on_them_e": 0.61, "B3LYP-D4_bonds_to_the_centre_Å": {"H₂O": [2.147, 2.152, 2.154, 2.155, 2.155, 2.16]}, "ωB97M-V_chemical_potential_less_that_with_no_outer_waters_kJ_per_mol": -34.3}]}, {"species": "NO₃⁻", "spin": "singlet", "ωB97M-V_most_negative_donor's_charge_e": -0.6, "ωB97M-V_levels_eV": {"highest filled": -9.76, "lowest empty": 1.329}, "ωB97M-V_dipole_D": 0.0, "ωB97M-V_SMD_solvation_energy_kJ_per_mol": -255.6, "CCSD_T1_diagnostic": 0.0188, "B3LYP-D4_zero_point_energy_kJ_per_mol": 36.6, "symmetry_number": 6, "searched": {"relaxations by the learned potential": 132, "constitutions ranked by DFT": 1, "forms that DFT began to relax": 1}, "its_clusters_with_outer_waters": [{"hydrogen_bonds_given_to_the_outer_waters": 0, "hydrogen_bonds_taken_from_them": 5, "ωB97M-V_charge_on_them_e": -0.22, "ωB97M-V_chemical_potential_less_that_with_no_outer_waters_kJ_per_mol": 8.0}, {"hydrogen_bonds_given_to_the_outer_waters": 0, "hydrogen_bonds_taken_from_them": 5, "ωB97M-V_charge_on_them_e": -0.22, "ωB97M-V_chemical_potential_less_that_with_no_outer_waters_kJ_per_mol": 6.3}, {"hydrogen_bonds_given_to_the_outer_waters": 0, "hydrogen_bonds_taken_from_them": 6, "ωB97M-V_charge_on_them_e": -0.24, "ωB97M-V_chemical_potential_less_that_with_no_outer_waters_kJ_per_mol": 8.5}]}, {"species": "[Ru(NO₃)(H₂O)₅]⁺", "spin": "singlet", "spins_tried": ["singlet"], "coordination_number": 6, "shape": "octahedral", "opposite_each_other": ["H₂O and H₂O", "H₂O and H₂O", "H₂O and O of NO₃"], "bonds_to_the_centre": [{"donor": "O of NO₃", "B3LYP-D4_lengths_Å": [2.075], "ωB97M-V_bond_orders": [0.35]}, {"donor": "H₂O", "B3LYP-D4_lengths_Å": [2.134, 2.135, 2.136, 2.138, 2.139], "ωB97M-V_bond_orders": [0.3, 0.29, 0.3, 0.29, 0.28]}], "ωB97M-V_charges_e": {"Ru": 0.93, "NO₃": -0.76, "H₂O, on average": 0.17}, "most_positive_proton": {"on": "O", "ωB97M-V_charge_e": 0.436, "B3LYP-D4_bond_length_Å": 0.972}, "ωB97M-V_levels_eV": {"highest filled": -8.237, "lowest empty": 0.45}, "ωB97M-V_dipole_D": 16.44, "ωB97M-V_SMD_solvation_energy_kJ_per_mol": -381.6, "CCSD_T1_diagnostic": 0.0159, "B3LYP-D4_zero_point_energy_kJ_per_mol": 374.6, "symmetry_number": 4, "searched": {"relaxations by the learned potential": 528, "constitutions ranked by DFT": 25, "forms that DFT began to relax": 11}, "other_forms": [{"form": "[Ru(NO₃)(H₂O)₄]⁺", "spin": "singlet", "shape": "octahedral", "donors": {"O of NO₃": 2, "H₂O": 4}, "free_energy_above_it_with_no_outer_waters_kJ_per_mol": {"ωB97M-V": 17.5, "PBE0-D3(BJ)": 16.4, "r²SCAN-D4": 7.4, "LC-ωPBE-D3(BJ)": 19.3}}], "B3LYP-D4_harmonic_wavenumbers_cm⁻¹": "4i 38 67 72 89 104 126 133 136 157 162 172 184 212 215 230 242 302 379 382 388 394 397 552 558 569 593 621 679 698 707 717 729 750 784 792 1066 1307 1456 1572 1585 1594 1595 1597 3680 3688 3730 3731 3731 3779 3782 3800 3801 3801", "B3LYP-D4_atoms_Å": "Ru 0.000 0.000 0.000; O -1.598 -1.168 -0.622; N -2.536 -0.760 -1.396; O -3.434 -1.556 -1.690; O -2.520 0.412 -1.823; O 0.319 0.781 -1.960; O 1.685 1.073 0.763; O 1.324 -1.617 -0.439; O -1.285 1.638 0.478; O -0.285 -0.843 1.944; H -0.553 1.003 -2.335; H 0.831 1.607 -1.973; H 1.683 2.022 0.555; H 2.537 0.741 0.431; H 1.102 -2.440 0.029; H 1.343 -1.858 -1.380; H -1.910 1.761 -0.261; H -0.826 2.488 0.580; H 0.257 -0.415 2.629; H -1.200 -0.772 2.265", "its_clusters_with_outer_waters": [{"hydrogen_bonds_given_to_the_outer_waters": 8, "hydrogen_bonds_taken_from_them": 4, "ωB97M-V_charge_on_them_e": 0.42, "B3LYP-D4_bonds_to_the_centre_Å": {"O of NO₃": [2.088], "H₂O": [2.134, 2.135, 2.141, 2.141, 2.149]}, "ωB97M-V_chemical_potential_less_that_with_no_outer_waters_kJ_per_mol": -27.3}], "the_first_cluster's_B3LYP-D4_atoms_Å": "Ru 0.000 0.000 0.000; O -1.663 -1.257 -0.120; N -2.714 -1.085 -0.832; O -3.640 -1.897 -0.701; O -2.785 -0.129 -1.629; O -0.243 0.683 -2.023; O 1.800 1.122 0.235; O 1.301 -1.541 -0.700; O -1.282 1.550 0.734; O 0.305 -0.687 2.005; H -1.216 0.609 -2.135; H -0.018 1.644 -2.137; H 1.729 2.110 0.172; H 2.462 0.859 -0.422; H 1.283 -2.336 -0.119; H 1.077 -1.816 -1.621; H -1.679 2.134 0.031; H -0.840 2.161 1.379; H 0.782 -0.021 2.566; H -0.537 -0.899 2.497; O 0.512 -1.677 -3.285; H 0.291 -0.740 -3.095; H 1.218 -1.647 -3.948; O 0.780 0.460 6.103; H 1.456 -0.077 6.544; H -0.023 -0.122 6.055; O -2.343 3.194 -1.105; H -2.926 2.690 -1.693; H -1.524 3.351 -1.628; O 1.096 -3.234 1.446; H 0.979 -2.346 1.858; H 1.850 -3.647 1.893; O 0.044 3.150 2.453; H -0.428 3.699 3.095; H 0.579 2.494 2.973; O 0.195 3.334 -2.146; H 0.698 3.614 -1.343; H 0.572 3.817 -2.896; O -1.492 -1.034 5.913; H -1.457 -1.892 6.363; H -1.685 -1.245 4.965; O 1.442 3.789 0.234; H 2.215 4.354 0.386; H 0.940 3.759 1.087; O 1.463 1.161 3.601; H 1.260 0.906 4.544; H 2.427 1.243 3.543; O -1.941 -1.420 3.258; H -1.990 -2.279 2.779; H -2.601 -0.819 2.827; O -3.477 0.391 1.941; H -2.718 0.864 1.521; H -3.913 1.051 2.499; O -1.696 -3.602 1.533; H -0.720 -3.685 1.584; H -1.816 -2.919 0.845"}], "notes_on_the_results": {"doubts": ["[Ru(H₂O)₆]²⁺: In a cluster with outer waters: It has an imaginary wavenumber of 140i cm⁻¹, which was counted as real, so it may not be a minimum."]}, "run_times": ["a search by a learned potential (OrbMol-v2, with a cheap continuum), with single points by B3LYP-D4 in C-PCM water in PySCF, 4 runs (3 to 23 atoms): 18 to 316 s each on 8 vCPUs (AMD EPYC).", "relaxation of the likeliest forms by B3LYP-D4 in C-PCM water, in PySCF, 3 runs (19 to 20 atoms): 277 to 746 s each on 8 vCPUs (AMD EPYC).", "a search by a learned potential (OrbMol-v2, with a cheap continuum), with single points and forces by B3LYP-D4 in C-PCM water in PySCF, 3 runs (19 to 23 atoms): 185 to 410 s each on 8 vCPUs (AMD EPYC).", "relaxation of the likeliest forms by B3LYP-D4 in C-PCM water, in PySCF, 2 runs (3 to 4 atoms): 17 to 21 s each on 4 vCPUs (AMD EPYC).", "vibrations by B3LYP-D4 in C-PCM water, in PySCF, 2 runs (3 to 4 atoms): 5 to 14 s each on 4 vCPUs (AMD EPYC, Intel Xeon).", "def2-TZVPD single points in PySCF, in four functionals in SMD water, and in ωB97M-V also in C-PCM and a vacuum, 9 runs (3 to 20 atoms): 11 to 728 s each on 4 vCPUs (AMD EPYC, Intel Xeon).", "vibrations by B3LYP-D4 in C-PCM water, in PySCF, 3 runs (17 to 20 atoms): 268 to 437 s each on 16 vCPUs (AMD EPYC, Intel Xeon).", "a search of outer waters by a learned potential (OrbMol-v2, with a cheap continuum), 7 runs (40 to 56 atoms): 620 to 1,328 s each on 32 vCPUs (AMD EPYC).", "relaxation with outer waters by B3LYP-D4 in C-PCM water, in PySCF, 7 runs (40 to 56 atoms): 320 to 1,165 s each on 16 vCPUs (AMD EPYC, Intel Xeon).", "vibrations with outer waters by B3LYP-D4 in C-PCM water, in PySCF, 12 runs (40 to 56 atoms): 1,091 to 2,234 s each on 32 vCPUs (AMD EPYC, Intel Xeon).", "def2-TZVPD single points in PySCF, in three functionals in SMD water, 3 runs (55 atoms): 949 to 1,195 s each on 16 vCPUs (AMD EPYC, Intel Xeon).", "def2-TZVPD single points in PySCF, in three functionals in SMD water, 3 runs (40 atoms): 1,095 to 1,129 s each on 8 vCPUs (Intel Xeon).", "def2-TZVPD single points in PySCF, in three functionals in SMD water (56 atoms): 948 s on 32 vCPUs (AMD EPYC)."]}